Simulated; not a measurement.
{"formula": "BaYAgS3", "space_group": "C2/m", "property": "band gap", "method": {"name": "HSE06, without phonons or spin–orbit coupling, but for the values that name the coupling", "program": "dft", "known_error": "In our tests on 80 compounds of Cu or Ag, HSE06 missed the measured gap by 0.35 eV on average, and was usually too narrow."}, "notes": ["Coordinates of k are in the reciprocal axes of the conventional cell."], "caution": "The crystal's structure or ground state is in some doubt; see the notes after the results.", "structure": {"cell": {"a": 17.456, "b": 4.042, "c": 8.522, "beta": 103.05}, "sites": [["Ag", "4i", 0.0185, 0, 0.71], ["Ba", "4i", 0.3648, 0, 0.93], ["Y", "4i", 0.3363, 0, 0.4186], ["S", "2a", 0, 0, 0], ["S", "2d", 0, 0.5, 0.5], ["S", "4i", 0.1737, 0, 0.3681], ["S", "4i", 0.1765, 0, 0.8041]], "relaxed_in": "r²SCAN+rVV10", "starting_structure": "a calculated one from the Open Quantum Materials Database"}, "values": {"band_gap_eV": 1.83, "gap_type": "indirect", "valence_top_at": "Γ", "conduction_bottom_at": "zone-boundary point k = (1, 0, 0)", "least_direct_gap_eV": 1.87, "least_direct_gap_at": "zone-boundary point k = (1, 0, 0)", "band_gap_with_spin_orbit_eV": 1.82}, "ground_state": {"method": "r²SCAN+rVV10", "program": "dft", "energy_above_hull_meV_per_atom": 17, "band_gap_eV": 1.19, "magnetic_order": "none"}, "notes_on_the_results": {"notes": ["The gap with spin–orbit coupling is HSE06's, less the 0.01 eV that the coupling takes from the gap in r²SCAN on this structure.", "The remaining notes are on the crystal's structure and ground state.", "The crystal lies 17 meV per atom above another structure of this formula, one from OQMD in space group Cmcm."]}, "run_times": {"this_property": ["HSE06 single point with band energies (12 atoms, 64 k-points, bands at 3 k-points): 25 s on 16 vCPUs (AMD EPYC).", "r²SCAN single point, 2 runs (12 atoms): 9 s (36 k-points) and 20 s (162 k-points) on 4 vCPUs (AMD EPYC).", "r²SCAN single point with band energies (12 atoms, 36 k-points, bands at 86 k-points): 9 s on 16 vCPUs (AMD EPYC).", "r²SCAN single point with band energies (12 atoms, 36 k-points, bands at 10 k-points): 12 s on 4 vCPUs (AMD EPYC).", "r²SCAN+SOC single point with band energies (12 atoms, 36 k-points, with a search for the band edges over many further k-points): 14 s on 16 vCPUs (AMD EPYC).", "Together these used 16 vCPU-minutes.", "Of these, the runs added for a study of the band edges with spin–orbit coupling (methods run: r²SCAN, r²SCAN+SOC) used 8.9 vCPU-minutes.", "A calculation may also rest on runs that weren't added for it."]}}